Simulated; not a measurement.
{"formula": "Zn4MnSe5", "space_group": "Cm", "property": "dielectric response", "method": {"name": "r²SCAN finite displacements for the vibrations and the Born charges, by forces and Berry phases, and PBEsol+U (U = 3.9 eV on Mn) perturbation theory for the electronic permittivity, at 0 K, in its magnetic order and averaged over that order's domains", "program": "dft", "known_error": "In our tests on magnetic insulators, nearly all with a U, PBEsol's electronic permittivity on its own structures was typically 17% above the measured one (17 crystals, whose mean errors ran from 5 to 40%), and in CrN, where it stood in as it does here, both permittivities were about 35% above those of one measured film."}, "notes": ["The indices and the reflectance, at normal incidence, hold well below the gap and above the vibrations, and the polarisability is by Clausius and Mossotti's relation. A single permittivity is a mean over directions, and the single index and the reflectance follow from the mean electronic permittivity. The principal indices are listed lowest first, and the birefringence is their spread.", "Tensors have x along a and y in the plane of a and b, and a Born tensor is that of the atom at its site's listed position, with a row for each direction of the field. An element's sites are numbered in the structure's order.", "The listed frequencies are harmonic, at Γ and transverse, with each degenerate set given once. Stability away from Γ wasn't calculated.", "The static permittivity is for a cell that keeps its shape, so it leaves out any part from a piezoelectric strain.", "The remaining notes are on the crystal's structure and ground state.", "r²SCAN can choose the wrong magnetic order, or give one to a crystal that really has none."], "caution": "Some of these results are doubtful; see the notes after them.", "values": {"static_permittivity": 10.1, "electronic_permittivity": 7.13, "ionic_permittivity": 2.98, "refractive_index": 2.67, "principal_refractive_indices": [2.667, 2.672, 2.672], "birefringence": 0.005, "reflectance_below_the_gap": 0.207, "electronic_polarisability_Å3_per_formula_unit": 37.2, "static_permittivity_tensor": [[10.1, 0, 0], [0, 10.1, 0], [0, 0, 10.1]], "electronic_permittivity_tensor": [[7.12, 0, 0.01], [0, 7.14, 0], [0.01, 0, 7.14]], "born_charges_e": [{"site": "Zn1", "mean": 2.07, "tensor": [[2.05, 0, 0.02], [0, 2.08, 0], [0, 0, 2.08]]}, {"site": "Zn2", "mean": 2.07, "tensor": [[2.06, 0, 0.02], [0, 2.08, 0], [0.03, 0, 2.06]]}, {"site": "Zn3", "mean": 2.07, "tensor": [[2.09, 0, -0.01], [0, 2.06, 0], [-0.04, 0, 2.04]]}, {"site": "Zn4", "mean": 2.07, "tensor": [[2.06, 0, -0.03], [0, 2.07, 0], [0.02, 0, 2.08]]}, {"site": "Mn", "mean": 1.85, "tensor": [[1.85, 0, 0.04], [0, 1.79, 0], [0.04, 0, 1.93]]}, {"site": "Se1", "mean": -2.03, "tensor": [[-2.01, 0, -0.01], [0, -2.02, 0], [-0.03, 0, -2.06]]}, {"site": "Se2", "mean": -1.99, "tensor": [[-1.99, 0, -0.03], [0, -1.95, 0], [-0.03, 0, -2.04]]}, {"site": "Se3", "mean": -2.04, "tensor": [[-2.04, 0, -0.03], [0, -2.04, 0], [0.02, 0, -2.03]]}, {"site": "Se4", "mean": -2.04, "tensor": [[-2.06, 0, 0.03], [0, -2.07, 0], [0, 0, -2.0]]}, {"site": "Se5", "mean": -2.02, "tensor": [[-2.01, 0, 0], [0, -2.0, 0], [0, 0, -2.05]]}], "infrared_active_frequencies_cm-1": [58, 63, 64, 65, 72, 77, 84, 87, 137, 141, 157, 161, 199, 200, 200, 203, 203, 204, 204, 205, 210, 211, 217, 220, 223, 227, 235], "permittivity_that_each_adds": [0.01, 0.0, 0.0, 0.01, 0.0, 0.01, 0.0, 0.01, 0.0, 0.0, 0.01, 0.0, 0.23, 0.48, 0.55, 0.15, 0.36, 0.29, 0.18, 0.01, 0.25, 0.14, 0.04, 0.01, 0.15, 0.03, 0.05], "other_optical_frequencies_cm-1": [], "highest_polar_longitudinal_frequency_cm-1": 249}, "structure": {"cell": {"a": 13.385, "b": 4.019, "c": 9.894, "beta": 119.38}, "sites": [["Zn", "2a", 0, 0, 0], ["Zn", "2a", 0.1997, 0, 0.796], ["Zn", "2a", 0.4029, 0, 0.6061], ["Zn", "2a", 0.6043, 0, 0.4028], ["Mn", "2a", 0.8019, 0, 0.2009], ["Se", "2a", 0.0069, 0, 0.2525], ["Se", "2a", 0.1967, 0, 0.0423], ["Se", "2a", 0.4002, 0, 0.8525], ["Se", "2a", 0.6002, 0, 0.6486], ["Se", "2a", 0.8041, 0, 0.4582]], "relaxed_in": "r²SCAN", "starting_structure": "a calculated one from the Materials Project"}, "ground_state": {"method": "r²SCAN", "program": "dft", "energy_above_hull_meV_per_atom": 7, "magnetic_order": "antiferromagnetic"}, "notes_on_the_results": {"notes": ["Those differ slightly, which adds to the error of any difference between the runs, and can by itself fail a check.", "Perturbation theory here doesn't take r²SCAN with spin, so the electronic permittivity is PBEsol+U's, on the same structure. HSE06 gave no electronic permittivity. The response to a field didn't converge with the k-points of our usual mesh, and no finer one was run. So PBEsol stood in for HSE06, with a U of 3.9 eV on Mn. In our tests PBEsol+U's value was 8 to 34% above HSE06's in seven magnets, and 81% in one with a narrow gap, so it doesn't compare well with another crystal's in HSE06.", "Of the 2.98 that the ions add to the mean permittivity, 0.55 comes from the vibration at 200 cm⁻¹ (kinetic energy 52% Zn and 48% Se), 0.48 from that at 200 cm⁻¹ (50% Zn and 50% Se) and 0.36 from that at 203 cm⁻¹ (50% Se and 46% Zn). The lowest vibration that adds 0.1 or more is at 199 cm⁻¹ (50% Zn and 49% Se), and adds 0.23. The polar vibrations' mean frequency, weighted by what each adds and taken over inverse squares, is 205 cm⁻¹. That leaves out those under 199 cm⁻¹, which together add only 0.04.", "The lowest optical vibration's kinetic energy is 51% Se, 27% Mn and 22% Zn, and the highest one's 51% Mn and 43% Se.", "For comparison, the crystal was relaxed again and calculated wholly in PBEsol, with a U of 3.9 eV on Mn. Its volume there is 0.9% smaller. Its gap on the k-mesh is then 1.39 eV. That gives a mean electronic permittivity of 7.11 and a static one of 9.91, with the lowest vibration at 54 cm⁻¹. That relaxation, and any run in PBEsol with phonons or Berry phases, count in this record's times, but not in its values.", "A separate calculation in HSE06, on the structure that is given, and free to go on to a finer k-mesh, gave a mean electronic permittivity of 5.90.", "The remaining notes are on the crystal's structure and ground state.", "Without a U, the gap in r²SCAN of a compound with moments on an open d shell can be several times too narrow."]}, "run_times": {"this_property": ["r²SCAN finite-difference Γ-point phonons with their ground state (20 atoms, 36 k-points, spin-polarised): 35 min on 16 vCPUs (AMD EPYC).", "r²SCAN single point with Berry-phase polarisation, 61 runs (20 atoms, 80 k-points, spin-polarised): 48 to 84 s each on 16 vCPUs (AMD EPYC), summing to 67 min.", "HSE06 single point (20 atoms, 12 k-points, spin-polarised): 77 s on 16 vCPUs (AMD EPYC).", "HSE06 DFPT permittivity and Born charges with their ground state (20 atoms, 12 k-points, spin-polarised): 37 min on 32 vCPUs (AMD EPYC).", "PBEsol+U single point, 3 runs (20 atoms, spin-polarised): from 22 s (36 k-points) to 53 s (96 k-points) on 16 vCPUs (AMD EPYC), summing to 1.8 min.", "PBEsol+U single point with band energies, 4 runs (20 atoms, spin-polarised): from 33 s (96 k-points, bands at 7 k-points) to 81 s (80 k-points, bands at 92 k-points) on 16 vCPUs (AMD EPYC), summing to 3.6 min.", "PBEsol+U DFPT permittivity and Born charges with their ground state (20 atoms, 12 k-points, spin-polarised): 3.2 min on 16 vCPUs (AMD EPYC).", "PBEsol+U DFPT permittivity and Born charges with their ground state (20 atoms, 60 k-points, 120-point k-mesh for the density and further k-points of its own for the field's response, spin-polarised): 7.1 min on 32 vCPUs (AMD EPYC).", "PBEsol+U relaxation (20 atoms, 36 k-points, spin-polarised, 4 steps): 24 s on 16 vCPUs (AMD EPYC).", "PBEsol+U DFPT Γ-point phonons, permittivity and Born charges with their ground state (20 atoms, 60 k-points, 120-point k-mesh for the density and further k-points of its own for the field's response, spin-polarised): 8.3 min on 32 vCPUs (AMD EPYC).", "Together these used 58 vCPU-hours."]}}